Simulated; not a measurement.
{"formula": "Au2SbP2", "space_group": "C2/m", "property": "Mössbauer parameters", "of": {"nucleus": "121Sb"}, "method": {"name": "r²SCAN", "program": "dft", "known_error": "In our tests its isomer shifts missed 16 measured ones by 0.5 mm/s on average, and its quadrupole couplings missed 83 measured ones of various elements, three of them Sb's, by 10% in the median."}, "notes": ["The parameters are for atoms at rest. Velocities are for the γ ray of 37.13 keV. The coupling is eQVzz, for the ground level's tabulated quadrupole moment Q of −543 mb (Stone, IAEA, INDC(NDS)-0833, 2021).", "The isomer shift is against InSb, from the density at the nucleus by a straight line that is fitted to the measured shifts of 16 sites. In our tests that line put InSb itself at +0.47 mm/s, and not at zero. How well it ranks similar crystals hasn't been tested.", "Spin–orbit coupling is left out, which can move the gradients at and beside Au and Sb. In our tests it moved some heavy elements' by next to nothing, and Bi's in Bi₂Se₃ by over half.", "Where the asymmetry is near 1, the signs and Vzz's axis say little."], "caution": "The crystal's structure or ground state is in some doubt; see the notes after the results.", "values": {"sites": {"Sb": {"isomer_shift_mm_per_s": -2.85, "quadrupole_coupling_mm_per_s": 5.71, "Vzz_1e21_V_per_m2": 13.0, "asymmetry": 0.99}}}, "structure": {"cell": {"a": 6.075, "b": 15.285, "c": 4.988, "beta": 111.64}, "sites": [["Au", "4e", 0.25, 0.25, 0], ["Au", "4h", 0, 0.1316, 0.5], ["Sb", "4i", 0.2618, 0, 0.9967], ["P", "8j", 0.1803, 0.3657, 0.6657]], "relaxed_in": "r²SCAN", "starting_structure": "a calculated one, made by putting other elements into a structure from the Materials Project or the Crystallography Open Database and relaxing it with the learned potential PET-OMat"}, "ground_state": {"method": "r²SCAN", "program": "dft", "energy_above_hull_meV_per_atom": 0, "magnetic_order": "none"}, "notes_on_the_results": {"notes": ["At Sb the asymmetry is so near 1 that the quadrupole coupling and Vzz have no sign.", "By Löwdin's projections, Sb's valence shell holds 1.77 s and 3.03 p electrons, of which the p orbital along the axis of Vzz holds 0.89 electrons, and the two across it 1.07 each on average. These counts move charge from anions to cations, so they compare only between sites with like neighbours, and to about 0.03 electron. In our tests an imbalance of under 0.2 electron followed the gradient poorly. In a few test crystals an s electron was worth about −19 mm/s of shift, and a p electron +1.", "The remaining notes are on the crystal's structure and ground state.", "The ground state's bands, in r²SCAN, touch or overlap only slightly, and that functional can close a real gap."]}, "run_times": {"this_property": ["r²SCAN single point with electric field gradients, 2 runs (10 atoms): 20 s (1,029 k-points) and 27 s (1,911 k-points) on 16 vCPUs (AMD EPYC).", "r²SCAN single point (10 atoms, 432 k-points): 15 s on 16 vCPUs (AMD EPYC).", "Together these used 17 vCPU-minutes."]}}